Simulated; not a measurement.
{"formula": "CuInGa5", "space_group": "P4/mmm", "property": "electric field gradients and quadrupole couplings", "method": {"name": "r²SCAN", "program": "dft", "known_error": "In our tests on 74 crystals, 83 quadrupole couplings of various elements lay typically 10% from the measured ones, and within 25% four times in five, though small ones can be far off."}, "notes": ["The gradients are for atoms at rest. Vzz is the tensor's principal value of largest size. A coupling is the size of eQVzz/h, for the isotope's tabulated quadrupole moment Q (Stone, IAEA, INDC(NDS)-0833, 2021). A site's number counts its element's sites in the structure's order.", "Spin–orbit coupling is left out, which can move the gradients at and beside In. In our tests it moved some heavy elements' by next to nothing, and Bi's in Bi₂Se₃ by over half."], "caution": "Some of these results are doubtful; see the notes after them.", "values": {"sites": {"Cu": {"Vzz_1e21_V_per_m2": -0.12, "asymmetry": 0.0, "Vzz_axis": "along c", "isotope": "63Cu", "quadrupole_coupling_size_MHz": 0.631, "highest_NQR_line_MHz": 0.316}, "In": {"Vzz_1e21_V_per_m2": 6.8, "asymmetry": 0.0, "isotope": "115In", "quadrupole_coupling_size_MHz": 127, "highest_NQR_line_MHz": 21.2}, "Ga1": {"Vzz_1e21_V_per_m2": 2.74, "asymmetry": 0.0, "isotope": "69Ga", "quadrupole_coupling_size_MHz": 11.3, "highest_NQR_line_MHz": 5.66}, "Ga2": {"Vzz_1e21_V_per_m2": -5.29, "asymmetry": 0.36, "isotope": "69Ga", "quadrupole_coupling_size_MHz": 21.9, "highest_NQR_line_MHz": 11.2}}}, "structure": {"cell": {"a": 4.068, "c": 7.81}, "sites": [["Cu", "1a", 0, 0, 0], ["In", "1b", 0, 0, 0.5], ["Ga", "1d", 0.5, 0.5, 0.5], ["Ga", "4i", 0, 0.5, 0.1901]], "relaxed_in": "r²SCAN", "starting_structure": "a calculated one from the Alexandria database"}, "ground_state": {"method": "r²SCAN", "program": "dft", "energy_above_hull_meV_per_atom": 141, "magnetic_order": "none"}, "notes_on_the_results": {"notes": ["At Cu, a coarser mesh of k-points changes the gradient by 24%.", "By Löwdin's projections, Cu's d orbitals hold 9.67 electrons, and dxy + dx²−y² − (dxz + dyz)/2 − dz² is −0.01, with z along the axis of Vzz. These counts move charge from anions to cations, so they compare only between sites with like neighbours, and to about 0.03 electron. A positive imbalance makes Vzz more positive, but uneven p orbitals, which aren't counted, often outweigh it.", "At In, Ga1 and Ga2, a coarser mesh of k-points may change the gradient by up to a quarter, or by 0.04 × 10²¹ V/m² where it is small."]}, "run_times": {"this_property": ["r²SCAN single point with electric field gradients (7 atoms, 3,072 k-points): 14 s on 16 vCPUs (AMD EPYC).", "r²SCAN single point with electric field gradients (7 atoms, 1,440 k-points): 16 s on 4 vCPUs (AMD EPYC).", "r²SCAN single point (7 atoms, 648 k-points): 12 s on 4 vCPUs (AMD EPYC).", "Together these used 5.6 vCPU-minutes."]}}